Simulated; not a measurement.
{"material": "amorphous Al₂Ba₂O₅ on Ge", "family": "amorphous insulators on silicon, germanium and other cubic channels", "design": {"channel": "Ge", "host": "Ba", "guest": "Al", "share": 0.5, "nitrogen": 0}, "what": "one periodic stack of amorphous Al₂Ba₂O₅ and Ge(001), with two interfaces", "formula": "Al28Ba28Ge88O86", "method": "A stack is periodic, with two abrupt interfaces on Ge(001), and has no native oxide, interlayer, hydrogen or fixed charge. The insulator has just enough extra anions to take the electrons of the faces' cut bonds. The insulator was melted and quenched between the faces by the learned potential PET-MAD, with every mass set to 25 u, under restraints that keep the channel whole, its back bonds free of anions, the anions apart and the film unpolarised. Then r²SCAN relaxed it for up to about eight steps at one k-point, with the channel's inner planes held, and lined up the two sides by the potentials at their atoms. The insulator's edges are medians over 6 cells of the glass alone, which PET-MAD quenched and r²SCAN relaxed. They are from PBE0 with 1/ε∞ of exact exchange, in one snapshot of PET-MAD's zero-point and 300 K vibrations. The channel's edges are HSE06's at r²SCAN's lattice, with the valence edge raised as spin–orbit coupling raises r²SCAN's. The code is our DFT code, but for the channel's lattice and spin–orbit shift and the glass's ε∞, which are VASP's.", "check_against_measurements": {"summary": "This method failed its check, against internal photoemission from one group on 12 channels and photoemission from seven groups on silicon. Between channels, a change in the insulator's conduction edge over the channel's valence edge was 0.68 eV off (root mean square), where 0.5 was allowed and predicting no change gives 0.70. A change of insulator was 0.69 eV off for electrons, against 0.64, and 0.87 for holes, against 0.92. Without silica, both were about twice as far off as predicting no change. Against internal photoemission, the conduction edges of insulators other than silica lay 0.5 eV too low on silicon, on average, and 0.5 eV too high on germanium. Barriers for holes were 0.7 eV too high on average, and Al₂O₃'s and HfO₂'s on silicon 0.9 to 2.3 eV too high. Nine of the alloy channels weren't compared, SiGe among them. The channel's gap, which the barrier for electrons subtracts, is unchecked, as are the density, the permittivity and the bonds.", "properties": {}}, "caveats": ["The potential feels no long-range field, and it sets where the ions near the interface end up, and so the interface's dipole. Melting eight pairs again in r²SCAN moved their mean barriers by up to 0.7 eV, and the standard errors leave that out.", "A stack has a gap if r²SCAN gives it over 0.3 eV at its one k-point. The others are averaged in, and the mean is unsound if they are the majority.", "By our own rule, a cell is partly crystallised if its cations' strongest Bragg peak is over half a perfect crystal's. Glassy ones have 0.15 to 0.4 of it, and some lie between.", "The hybrid's gaps of these glasses can miss those of real films by about 2 eV either way. Silica's is 9.9 eV against a measured 8.9 (Afanas'ev and Stesmans, 2000)."], "against_photoemission": "This very pair wasn't compared. In the check's Al₂O₃ on Ge, the insulator's conduction edge over the channel's valence edge is 0.58 eV above one group's measured value, and the barrier for holes is 0.48 eV above what follows from that group's gap of the insulator. This design may miss by another amount.", "this_stack": {"electron_barrier_ev": 1.866, "hole_barrier_ev": 3.069, "r2scan_gap_at_one_k_point_ev": 0.872}, "mean_of_all_stacks": {"electron_barrier_ev": 2.662, "hole_barrier_ev": 2.274, "percent_with_a_gap": 70.0}, "partly_crystallised": false, "strongest_bragg_peak_of_the_cations": 0.141, "mean_atom_of_the_channel_faces": {"bonds_to_insulator_anions": 2.062, "bonds_to_insulator_cations": 0.0, "bonds_along_the_face": 0.0, "share_with_under_four_bonds": 0.0}, "largest_force_left_ev_angstrom": 0.092, "quench_ps": 13.8, "structure_from_learned_potential": {"lattice_angstrom": [[11.361, 0.0, 0.0], [0.0, 11.361, 0.0], [0.0, 0.0, 35.685]], "sites_fractional": [["Ge", 0.0156, 0.019, 0.3912], ["Ge", 0.2277, 0.2396, 0.3919], ["Ge", 0.0045, 0.5136, 0.398], ["Ge", 0.232, 0.7144, 0.4115], ["Ge", 0.5128, 0.0093, 0.3977], ["Ge", 0.7357, 0.2259, 0.4002], ["Ge", 0.5287, 0.5257, 0.4036], ["Ge", 0.7442, 0.7342, 0.3952], ["Ge", 0.1171, 0.3807, 0.3559], ["Ge", 0.3771, 0.1245, 0.3574], ["Ge", 0.1352, 0.8617, 0.3635], ["Ge", 0.3746, 0.625, 0.3648], ["Ge", 0.6289, 0.3775, 0.3618], ["Ge", 0.8709, 0.1278, 0.3552], ["Ge", 0.6245, 0.8723, 0.3582], ["Ge", 0.8763, 0.6221, 0.3558], ["Ge", 0.997, 0.2526, 0.317], ["Ge", 0.2494, 0.995, 0.3202], ["Ge", 0.0038, 0.7524, 0.3197], ["Ge", 0.2536, 0.5033, 0.3202], ["Ge", 0.5025, 0.2547, 0.3198], ["Ge", 0.7478, 0.9975, 0.318], ["Ge", 0.4946, 0.7478, 0.3204], ["Ge", 0.7486, 0.4964, 0.3187], ["Ge", 0.125, 0.125, 0.2786], ["Ge", 0.375, 0.375, 0.2786], ["Ge", 0.125, 0.625, 0.2786], ["Ge", 0.375, 0.875, 0.2786], ["Ge", 0.625, 0.125, 0.2786], ["Ge", 0.875, 0.375, 0.2786], ["Ge", 0.625, 0.625, 0.2786], ["Ge", 0.875, 0.875, 0.2786], ["Ge", 0.0, 0.0, 0.2388], ["Ge", 0.25, 0.25, 0.2388], ["Ge", 0.0, 0.5, 0.2388], ["Ge", 0.25, 0.75, 0.2388], ["Ge", 0.5, 0.0, 0.2388], ["Ge", 0.75, 0.25, 0.2388], ["Ge", 0.5, 0.5, 0.2388], ["Ge", 0.75, 0.75, 0.2388], ["Ge", 0.125, 0.375, 0.199], ["Ge", 0.375, 0.125, 0.199], ["Ge", 0.125, 0.875, 0.199], ["Ge", 0.375, 0.625, 0.199], ["Ge", 0.625, 0.375, 0.199], ["Ge", 0.875, 0.125, 0.199], ["Ge", 0.625, 0.875, 0.199], ["Ge", 0.875, 0.625, 0.199], ["Ge", 0.0, 0.25, 0.1592], ["Ge", 0.25, 0.0, 0.1592], ["Ge", 0.0, 0.75, 0.1592], ["Ge", 0.25, 0.5, 0.1592], ["Ge", 0.5, 0.25, 0.1592], ["Ge", 0.75, 0.0, 0.1592], ["Ge", 0.5, 0.75, 0.1592], ["Ge", 0.75, 0.5, 0.1592], ["Ge", 0.125, 0.125, 0.1194], ["Ge", 0.375, 0.375, 0.1194], ["Ge", 0.125, 0.625, 0.1194], ["Ge", 0.375, 0.875, 0.1194], ["Ge", 0.625, 0.125, 0.1194], ["Ge", 0.875, 0.375, 0.1194], ["Ge", 0.625, 0.625, 0.1194], ["Ge", 0.875, 0.875, 0.1194], ["Ge", 0.9987, 0.9984, 0.0783], ["Ge", 0.2511, 0.252, 0.0769], ["Ge", 0.0028, 0.4993, 0.0786], ["Ge", 0.248, 0.7551, 0.0794], ["Ge", 0.4966, 0.005, 0.0776], ["Ge", 0.7535, 0.2471, 0.0811], ["Ge", 0.5013, 0.5016, 0.0797], ["Ge", 0.7475, 0.7549, 0.0776], ["Ge", 0.128, 0.3769, 0.0362], ["Ge", 0.3745, 0.1312, 0.0341], ["Ge", 0.1242, 0.8784, 0.0376], ["Ge", 0.3867, 0.6398, 0.0422], ["Ge", 0.6373, 0.3789, 0.0435], ["Ge", 0.8679, 0.1206, 0.0398], ["Ge", 0.6215, 0.8832, 0.0375], ["Ge", 0.8847, 0.6341, 0.0403], ["Ge", 0.0052, 0.2305, 0.0012], ["Ge", 0.248, 0.9962, 0.9947], ["Ge", 0.0217, 0.733, 0.9968], ["Ge", 0.2513, 0.5304, 0.0036], ["Ge", 0.534, 0.2502, 0.0002], ["Ge", 0.7242, 0.0246, 0.9968], ["Ge", 0.4808, 0.7809, 0.9966], ["Ge", 0.7783, 0.4885, 0.0051], ["Ba", 0.8474, 0.1178, 0.6839], ["Ba", 0.5567, 0.5618, 0.8334], ["O", 0.8863, 0.3909, 0.9856], ["O", 0.2662, 0.6196, 0.7361], ["Al", 0.5864, 0.2498, 0.7122], ["Ba", 0.9968, 0.6281, 0.4904], ["O", 0.9139, 0.6467, 0.5803], ["O", 0.8653, 0.4896, 0.7615], ["O", 0.2937, 0.0249, 0.7681], ["Al", 0.1303, 0.6512, 0.7598], ["O", 0.4778, 0.7384, 0.7739], ["Ba", 0.3883, 0.4283, 0.7506], ["O", 0.3093, 0.0409, 0.5591], ["O", 0.2697, 0.1353, 0.6616], ["O", 0.2404, 0.3937, 0.6711], ["O", 0.6969, 0.7642, 0.5854], ["Ba", 0.8023, 0.0802, 0.8931], ["Al", 0.5487, 0.5298, 0.5857], ["Ba", 0.1307, 0.0104, 0.6167], ["O", 0.4794, 0.9103, 0.6095], ["O", 0.5292, 0.5167, 0.6337], ["O", 0.9356, 0.0827, 0.5738], ["O", 0.1976, 0.7749, 0.7823], ["Al", 0.4206, 0.4371, 0.933], ["Al", 0.8839, 0.6445, 0.7635], ["O", 0.4626, 0.9724, 0.4418], ["Al", 0.0713, 0.6704, 0.5865], ["Ba", 0.751, 0.7536, 0.9291], ["O", 0.4976, 0.4678, 0.4477], ["O", 0.5275, 0.9077, 0.5408], ["O", 0.9495, 0.2417, 0.8514], ["O", 0.6922, 0.5108, 0.5698], ["O", 0.5262, 0.3854, 0.6957], ["Ba", 0.8808, 0.7535, 0.6616], ["Ba", 0.7135, 0.4607, 0.4821], ["Ba", 0.0629, 0.8502, 0.8482], ["Ba", 0.3825, 0.1342, 0.9083], ["O", 0.2716, 0.7285, 0.4585], ["O", 0.4576, 0.4131, 0.5695], ["Ba", 0.7388, 0.1471, 0.5281], ["Ba", 0.431, 0.2852, 0.6357], ["Ba", 0.2076, 0.8971, 0.5063], ["Al", 0.3331, 0.6956, 0.7767], ["Ba", 0.9961, 0.4703, 0.6886], ["Ba", 0.888, 0.8785, 0.5533], ["O", 0.7783, 0.2641, 0.4451], ["O", 0.939, 0.4671, 0.4397], ["O", 0.19, 0.2288, 0.729], ["O", 0.9635, 0.2099, 0.9505], ["Al", 0.1675, 0.3624, 0.8965], ["O", 0.5382, 0.4854, 0.9044], ["O", 0.9985, 0.8438, 0.4886], ["Al", 0.3152, 0.1673, 0.7497], ["Ba", 0.0664, 0.3078, 0.79], ["O", 0.7079, 0.2968, 0.7386], ["O", 0.3365, 0.5829, 0.8117], ["O", 0.0811, 0.6187, 0.6341], ["Ba", 0.6058, 0.8214, 0.4794], ["Ba", 0.0027, 0.4088, 0.5885], ["O", 0.1261, 0.0818, 0.8266], ["O", 0.7626, 0.7166, 0.7418], ["O", 0.5868, 0.2955, 0.51], ["Ba", 0.0824, 0.9386, 0.733], ["O", 0.3009, 0.2376, 0.7946], ["O", 0.7786, 0.9605, 0.4931], ["O", 0.7704, 0.9682, 0.9546], ["O", 0.1478, 0.6376, 0.9863], ["O", 0.7793, 0.367, 0.9137], ["Al", 0.7507, 0.8724, 0.7522], ["Al", 0.1987, 0.5555, 0.8335], ["O", 0.9455, 0.0186, 0.435], ["O", 0.3452, 0.2647, 0.5223], ["O", 0.0061, 0.6791, 0.7326], ["O", 0.7785, 0.6642, 0.5136], ["Al", 0.9154, 0.3551, 0.9377], ["O", 0.3566, 0.8745, 0.9866], ["O", 0.1195, 0.1248, 0.9874], ["Al", 0.2426, 0.1702, 0.5418], ["O", 0.4606, 0.1846, 0.7346], ["O", 0.0263, 0.2604, 0.6694], ["O", 0.3167, 0.3572, 0.9099], ["O", 0.2227, 0.0024, 0.9439], ["O", 0.5297, 0.6448, 0.6977], ["Ba", 0.482, 0.9806, 0.6792], ["O", 0.1561, 0.2045, 0.9005], ["Al", 0.0213, 0.1748, 0.5471], ["O", 0.7449, 0.5014, 0.691], ["O", 0.1631, 0.4143, 0.8506], ["Ba", 0.3273, 0.5305, 0.5202], ["Al", 0.7898, 0.7826, 0.8332], ["Ba", 0.0131, 0.2482, 0.4585], ["Al", 0.6523, 0.4307, 0.9325], ["Al", 0.094, 0.1033, 0.9368], ["O", 0.1071, 0.6179, 0.418], ["O", 0.6223, 0.1371, 0.9792], ["O", 0.1052, 0.8147, 0.5738], ["O", 0.9071, 0.7122, 0.8074], ["O", 0.64, 0.6358, 0.4189], ["O", 0.6117, 0.8712, 0.729], ["O", 0.7026, 0.5371, 0.9645], ["O", 0.7282, 0.6621, 0.8574], ["Ba", 0.2615, 0.7352, 0.9291], ["Al", 0.4571, 0.012, 0.5707], ["O", 0.8625, 0.9633, 0.7378], ["O", 0.521, 0.7442, 0.9517], ["O", 0.9355, 0.2884, 0.5285], ["O", 0.3381, 0.5286, 0.9617], ["O", 0.1425, 0.2318, 0.5747], ["Ba", 0.4514, 0.2348, 0.4553], ["Al", 0.8851, 0.9065, 0.4624], ["O", 0.617, 0.1537, 0.6753], ["O", 0.9903, 0.9306, 0.6664], ["O", 0.0366, 0.4206, 0.9166], ["O", 0.9742, 0.7622, 0.9524], ["Al", 0.4833, 0.2818, 0.5448], ["Al", 0.7675, 0.6417, 0.5621], ["Al", 0.1801, 0.2503, 0.6796], ["O", 0.3755, 0.0447, 0.8464], ["O", 0.8428, 0.8754, 0.8681], ["Al", 0.5932, 0.6967, 0.7398], ["O", 0.1018, 0.5429, 0.7933], ["O", 0.518, 0.1566, 0.5729], ["O", 0.6142, 0.5379, 0.761], ["O", 0.1239, 0.1181, 0.5131], ["Al", 0.0577, 0.1455, 0.8653], ["O", 0.1346, 0.5663, 0.5543], ["O", 0.8117, 0.7984, 0.4343], ["Al", 0.594, 0.5171, 0.6779], ["Ba", 0.5129, 0.9648, 0.7921], ["Ba", 0.9247, 0.5039, 0.8554], ["O", 0.7138, 0.8711, 0.8006], ["Al", 0.2742, 0.0947, 0.8141], ["O", 0.2461, 0.3018, 0.4359], ["Al", 0.5474, 0.8019, 0.5784], ["Ba", 0.3092, 0.6007, 0.6585], ["O", 0.0192, 0.0345, 0.8985], ["O", 0.5283, 0.3404, 0.9566], ["Al", 0.7289, 0.4511, 0.7395], ["O", 0.127, 0.1228, 0.4047], ["O", 0.1618, 0.6591, 0.8676], ["O", 0.6159, 0.1261, 0.4098], ["O", 0.4785, 0.6628, 0.5692]]}, "structure_after_r2scan": {"lattice_angstrom": [[11.361, 0.0, 0.0], [0.0, 11.361, 0.0], [0.0, 0.0, 35.685]], "sites_fractional": [["Ge", 0.0127, 0.0133, 0.3911], ["Ge", 0.2262, 0.2333, 0.3913], ["Ge", 0.009, 0.5113, 0.3965], ["Ge", 0.2291, 0.7178, 0.4084], ["Ge", 0.5153, 0.0094, 0.397], ["Ge", 0.7366, 0.2243, 0.399], ["Ge", 0.5268, 0.5208, 0.4001], ["Ge", 0.7446, 0.729, 0.3946], ["Ge", 0.12, 0.3763, 0.3553], ["Ge", 0.3772, 0.1207, 0.3572], ["Ge", 0.1314, 0.8607, 0.3623], ["Ge", 0.373, 0.6243, 0.3636], ["Ge", 0.6325, 0.3762, 0.3604], ["Ge", 0.8718, 0.1241, 0.3552], ["Ge", 0.6267, 0.8707, 0.3584], ["Ge", 0.8784, 0.6201, 0.3552], ["Ge", 0.996, 0.2509, 0.3166], ["Ge", 0.2475, 0.9943, 0.3195], ["Ge", 0.0028, 0.7516, 0.3184], ["Ge", 0.253, 0.5023, 0.3191], ["Ge", 0.5023, 0.2528, 0.3193], ["Ge", 0.7473, 0.9969, 0.3175], ["Ge", 0.4952, 0.7478, 0.3198], ["Ge", 0.7497, 0.4968, 0.3175], ["Ge", 0.125, 0.125, 0.2786], ["Ge", 0.375, 0.375, 0.2786], ["Ge", 0.125, 0.625, 0.2786], ["Ge", 0.375, 0.875, 0.2786], ["Ge", 0.625, 0.125, 0.2786], ["Ge", 0.875, 0.375, 0.2786], ["Ge", 0.625, 0.625, 0.2786], ["Ge", 0.875, 0.875, 0.2786], ["Ge", 0.0, 0.0, 0.2388], ["Ge", 0.25, 0.25, 0.2388], ["Ge", 0.0, 0.5, 0.2388], ["Ge", 0.25, 0.75, 0.2388], ["Ge", 0.5, 0.0, 0.2388], ["Ge", 0.75, 0.25, 0.2388], ["Ge", 0.5, 0.5, 0.2388], ["Ge", 0.75, 0.75, 0.2388], ["Ge", 0.125, 0.375, 0.199], ["Ge", 0.375, 0.125, 0.199], ["Ge", 0.125, 0.875, 0.199], ["Ge", 0.375, 0.625, 0.199], ["Ge", 0.625, 0.375, 0.199], ["Ge", 0.875, 0.125, 0.199], ["Ge", 0.625, 0.875, 0.199], ["Ge", 0.875, 0.625, 0.199], ["Ge", 0.0, 0.25, 0.1592], ["Ge", 0.25, 0.0, 0.1592], ["Ge", 0.0, 0.75, 0.1592], ["Ge", 0.25, 0.5, 0.1592], ["Ge", 0.5, 0.25, 0.1592], ["Ge", 0.75, 0.0, 0.1592], ["Ge", 0.5, 0.75, 0.1592], ["Ge", 0.75, 0.5, 0.1592], ["Ge", 0.125, 0.125, 0.1194], ["Ge", 0.375, 0.375, 0.1194], ["Ge", 0.125, 0.625, 0.1194], ["Ge", 0.375, 0.875, 0.1194], ["Ge", 0.625, 0.125, 0.1194], ["Ge", 0.875, 0.375, 0.1194], ["Ge", 0.625, 0.625, 0.1194], ["Ge", 0.875, 0.875, 0.1194], ["Ge", 0.9987, 0.9978, 0.0792], ["Ge", 0.2507, 0.2494, 0.0772], ["Ge", 0.0032, 0.4976, 0.0786], ["Ge", 0.2517, 0.7513, 0.08], ["Ge", 0.4962, 0.0046, 0.0783], ["Ge", 0.7537, 0.246, 0.0817], ["Ge", 0.5021, 0.5004, 0.0803], ["Ge", 0.7466, 0.754, 0.0787], ["Ge", 0.1258, 0.3712, 0.0362], ["Ge", 0.3721, 0.1255, 0.034], ["Ge", 0.1248, 0.8742, 0.0397], ["Ge", 0.3887, 0.6355, 0.0416], ["Ge", 0.635, 0.3753, 0.0438], ["Ge", 0.8657, 0.1173, 0.0406], ["Ge", 0.6176, 0.879, 0.0387], ["Ge", 0.8773, 0.6288, 0.0408], ["Ge", 0.0043, 0.2229, 0.0026], ["Ge", 0.2503, 0.9828, 0.9957], ["Ge", 0.0203, 0.7288, 0.0007], ["Ge", 0.2506, 0.5238, 0.0053], ["Ge", 0.5335, 0.2426, 0.0018], ["Ge", 0.7229, 0.0184, 0.9985], ["Ge", 0.4823, 0.7755, 0.996], ["Ge", 0.7757, 0.4803, 0.0049], ["Ba", 0.84, 0.1036, 0.6899], ["Ba", 0.5487, 0.5666, 0.8361], ["O", 0.8849, 0.3829, 0.9865], ["O", 0.2615, 0.6131, 0.7379], ["Al", 0.576, 0.2354, 0.716], ["Ba", 0.9921, 0.6201, 0.4899], ["O", 0.9008, 0.6462, 0.5852], ["O", 0.8566, 0.4751, 0.7647], ["O", 0.2958, 0.0046, 0.7741], ["Al", 0.1233, 0.6377, 0.7611], ["O", 0.4694, 0.7316, 0.776], ["Ba", 0.373, 0.4144, 0.7536], ["O", 0.2973, 0.0391, 0.5633], ["O", 0.2652, 0.1295, 0.6611], ["O", 0.2273, 0.3772, 0.6864], ["O", 0.6806, 0.7596, 0.5793], ["Ba", 0.7973, 0.0723, 0.8955], ["Al", 0.5449, 0.5128, 0.5908], ["Ba", 0.1148, 0.0138, 0.6186], ["O", 0.4762, 0.8993, 0.6092], ["O", 0.5162, 0.4983, 0.6383], ["O", 0.9261, 0.0815, 0.5715], ["O", 0.1859, 0.7624, 0.7844], ["Al", 0.4131, 0.4311, 0.9343], ["Al", 0.8769, 0.6295, 0.7646], ["O", 0.4722, 0.9756, 0.4422], ["Al", 0.06, 0.6624, 0.5898], ["Ba", 0.7613, 0.7436, 0.9317], ["O", 0.4967, 0.4587, 0.4436], ["O", 0.4842, 0.88, 0.5386], ["O", 0.9452, 0.2233, 0.8527], ["O", 0.6934, 0.5019, 0.5791], ["O", 0.5151, 0.3709, 0.6999], ["Ba", 0.8874, 0.7383, 0.6651], ["Ba", 0.7096, 0.4551, 0.4756], ["Ba", 0.0551, 0.8402, 0.8469], ["Ba", 0.3792, 0.1257, 0.9136], ["O", 0.2687, 0.7495, 0.454], ["O", 0.4611, 0.3914, 0.5739], ["Ba", 0.7397, 0.1457, 0.5199], ["Ba", 0.4323, 0.2648, 0.6385], ["Ba", 0.2028, 0.8883, 0.5099], ["Al", 0.3248, 0.6882, 0.7789], ["Ba", 0.9913, 0.4517, 0.6905], ["Ba", 0.8786, 0.873, 0.5549], ["O", 0.7797, 0.2534, 0.4449], ["O", 0.9411, 0.4614, 0.4374], ["O", 0.168, 0.1721, 0.7313], ["O", 0.9587, 0.1986, 0.9523], ["Al", 0.1605, 0.3502, 0.8983], ["O", 0.5313, 0.4733, 0.905], ["O", 0.9917, 0.8359, 0.4912], ["Al", 0.3056, 0.1422, 0.7516], ["Ba", 0.0589, 0.2871, 0.7922], ["O", 0.6925, 0.283, 0.7445], ["O", 0.3277, 0.5755, 0.8142], ["O", 0.0734, 0.6037, 0.6368], ["Ba", 0.5936, 0.8137, 0.4781], ["Ba", 0.961, 0.4075, 0.5859], ["O", 0.1282, 0.0688, 0.8302], ["O", 0.7583, 0.7027, 0.7421], ["O", 0.581, 0.2959, 0.5093], ["Ba", 0.0768, 0.9337, 0.7374], ["O", 0.2914, 0.2247, 0.7944], ["O", 0.7691, 0.9456, 0.4922], ["O", 0.7696, 0.9599, 0.9567], ["O", 0.1385, 0.6246, 0.991], ["O", 0.7708, 0.3474, 0.9153], ["Al", 0.7458, 0.8554, 0.7555], ["Al", 0.1893, 0.5402, 0.8344], ["O", 0.9432, 0.0068, 0.4351], ["O", 0.3414, 0.2589, 0.5243], ["O", 0.999, 0.6619, 0.7336], ["O", 0.7787, 0.6349, 0.5151], ["Al", 0.9082, 0.3422, 0.939], ["O", 0.3532, 0.8603, 0.9847], ["O", 0.1176, 0.1175, 0.9891], ["Al", 0.2354, 0.1676, 0.544], ["O", 0.4488, 0.1642, 0.7354], ["O", 0.0191, 0.242, 0.6718], ["O", 0.3076, 0.3473, 0.9134], ["O", 0.2165, 0.9904, 0.9455], ["O", 0.5222, 0.6328, 0.7007], ["Ba", 0.4838, 0.9616, 0.6799], ["O", 0.1508, 0.1924, 0.903], ["Al", 0.0153, 0.1737, 0.546], ["O", 0.7338, 0.4822, 0.6949], ["O", 0.1591, 0.3983, 0.8518], ["Ba", 0.3142, 0.5051, 0.53], ["Al", 0.7865, 0.7647, 0.8359], ["Ba", 0.0145, 0.2437, 0.4571], ["Al", 0.6457, 0.4184, 0.933], ["Al", 0.0883, 0.0916, 0.9393], ["O", 0.1098, 0.6159, 0.4171], ["O", 0.6224, 0.1316, 0.9802], ["O", 0.0941, 0.8084, 0.5792], ["O", 0.9024, 0.6997, 0.808], ["O", 0.6367, 0.6311, 0.4165], ["O", 0.6087, 0.8605, 0.7312], ["O", 0.7015, 0.5256, 0.9637], ["O", 0.736, 0.6419, 0.8615], ["Ba", 0.2185, 0.7268, 0.9309], ["Al", 0.445, 0.9972, 0.5702], ["O", 0.8565, 0.9536, 0.7455], ["O", 0.5389, 0.7436, 0.9529], ["O", 0.9301, 0.2856, 0.5255], ["O", 0.3306, 0.5274, 0.9618], ["O", 0.131, 0.2361, 0.5742], ["Ba", 0.4458, 0.2312, 0.4552], ["Al", 0.8813, 0.8952, 0.4628], ["O", 0.6123, 0.1417, 0.6787], ["O", 0.9827, 0.925, 0.6708], ["O", 0.0283, 0.4084, 0.9173], ["O", 0.9898, 0.7613, 0.9544], ["Al", 0.4839, 0.2678, 0.5453], ["Al", 0.7587, 0.6318, 0.5638], ["Al", 0.1705, 0.2296, 0.6843], ["O", 0.3834, 0.0465, 0.8499], ["O", 0.8371, 0.865, 0.8688], ["Al", 0.5859, 0.6854, 0.7426], ["O", 0.0988, 0.5233, 0.7929], ["O", 0.5193, 0.1355, 0.5692], ["O", 0.6072, 0.5298, 0.7647], ["O", 0.1208, 0.1136, 0.5138], ["Al", 0.0544, 0.1307, 0.8682], ["O", 0.1154, 0.5587, 0.5561], ["O", 0.8126, 0.7826, 0.4354], ["Al", 0.5841, 0.5021, 0.6821], ["Ba", 0.5135, 0.9591, 0.7934], ["Ba", 0.9163, 0.4905, 0.8554], ["O", 0.6995, 0.8398, 0.8031], ["Al", 0.2759, 0.0853, 0.8181], ["O", 0.2427, 0.2949, 0.4357], ["Al", 0.528, 0.7849, 0.5772], ["Ba", 0.3008, 0.5811, 0.6639], ["O", 0.0138, 0.0211, 0.9011], ["O", 0.5209, 0.3322, 0.9582], ["Al", 0.7188, 0.4371, 0.7437], ["O", 0.125, 0.1167, 0.404], ["O", 0.141, 0.6427, 0.8675], ["O", 0.6106, 0.1333, 0.4071], ["O", 0.4669, 0.6399, 0.5734]]}, "definitions": "The barrier for holes is the channel's valence edge less the insulator's, and that for electrons is the insulator's conduction edge less the channel's. By our own rule, the glass's valence edge passes over one filled level for every 20 anions, which in oxides usually puts it 0.2 to 0.7 eV under the highest, and with nitrogen can put it further. Its conduction edge passes over up to as many empty levels that are spread over fewer than ten atoms.", "run_times": ["r²SCAN and HSE06 on the channel's crystal in our DFT code (8 atoms): 44 s on 16 vCPUs (Intel Xeon).", "melt, quench and vibrations of the glass with PET-MAD, 6 runs (108 atoms): 2,791 to 3,076 s each on 4 vCPUs (AMD EPYC).", "r²SCAN relaxation of the glass in our DFT code, 6 runs (108 atoms): 156 to 1,293 s each on 16 vCPUs (AMD EPYC, Intel Xeon).", "levels of the glass in our DFT code, once with HSE06 and twice with dielectric-dependent PBE0, 6 runs (108 atoms): 213 to 535 s each on 16 vCPUs (AMD EPYC, Intel Xeon).", "melt and quench of the insulator on the channel with PET-MAD, 10 runs (230 atoms): 974 to 2,464 s each on 16 vCPUs (AMD EPYC).", "r²SCAN relaxation of the stack in our DFT code, 10 runs (230 atoms): 240 to 545 s each on 16 vCPUs (AMD EPYC, Intel Xeon)."]}